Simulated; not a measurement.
{"formula": "Cs3US4", "space_group": "Cmmm", "property": "orbital make-up of the electronic states", "method": {"name": "r²SCAN+rVV10, with Löwdin's projections of the states", "program": "our DFT code", "known_error": "In our tests on 61 crystals, our DFT code and VASP agreed within 0.05 eV on a centre and 1 point on a share nine times in ten, but another choice of orbitals often changes a share by 10 to 60% of itself, and typically moves a centre by 0.1 eV, or by 0.3 for an early metal's d and 0.7 for a metal's p."}, "notes": ["Our DFT code projects the states on free atoms' orbitals, made orthogonal by Löwdin's method, and our own script averages over energy, so counts and shares are approximate.", "A shell's centre is the mean energy of the middle 80% of its filled states, over all its element's atoms, and its marks are the means around their 10% and 90% points. Its count includes its share of the bonds, so a formally empty shell has one too.", "Energies are from the valence-band top, and states are counted down to −12 eV, or −17 for Cs 5p, U 6d and S 3p. A shell may have gaps between its marks, so its centre is a mean and needn't be a level. Weight in a distant band can pull a mark far out, and the centre too.", "In reality the 5f states of U are much changed by spin–orbit coupling and by correlation, which are left out, so their figures are only a rough guide.", "The shares of the highest filled and the lowest empty state are means over any states that are degenerate with them. Those within 0.3 eV can differ, since a flatter band nearby can outweigh that state.", "The rest of the states lies in shells that aren't named, such as most elements' outer s, or in no orbital, as between the atoms. Most metals' empty p shells aren't projected on, so their neighbours' counts and shares take in part of that weight.", "The empty d shell of Cs isn't projected on, so the other atoms' shares take in part of that weight.", "The d shell of U is wide enough to take in part of the neighbours' states, so its weight in the filled states can be too high.", "These states are calculated without spin–orbit coupling, which would split Cs 5p.", "The remaining notes are on the crystal's structure and ground state.", "A partly filled 5f shell has several states in r²SCAN, and a calculation can end in one that is up to 0.1 eV per atom above the lowest, with another gap and another ranking of the magnetic orders.", "The ground state's moments on uranium are the spins alone, without the orbital moments that spin–orbit coupling brings. The real moments on uranium, and their order, may be quite different, or they may vanish.", "r²SCAN puts the filled 5f levels of uranium too high and the empty ones too low, so the real gap may be much wider than r²SCAN's.", "With spin–orbit coupling a gap in r²SCAN+rVV10 is usually too narrow, so it needn't be nearer the real one than the gap without.", "r²SCAN+rVV10 can choose the wrong magnetic order, or give one to a crystal that really has none."], "caution": "The crystal's structure or ground state is in some doubt; see the notes after the results.", "structure": {"cell": {"a": 9.532, "b": 13.69, "c": 4.248}, "sites": [["Cs", "2a", 0, 0, 0], ["Cs", "4f", 0.25, 0.25, 0.5], ["U", "2b", 0.5, 0, 0], ["S", "4h", 0.3133, 0, 0.5], ["S", "4i", 0, 0.3173, 0]], "relaxed_in": "r²SCAN+rVV10", "starting_structure": "a calculated one from the Alexandria database"}, "values": {"filled_shells": {"Cs 5p": {"electrons_per_atom": 6.0, "centre_eV": -8.24, "lower_mark_eV": -9.5, "upper_mark_eV": -7.4}, "U 6d": {"electrons_per_atom": 2.6, "centre_eV": null, "lower_mark_eV": null, "upper_mark_eV": -1.5}, "U 5f": {"electrons_per_atom": 2.8, "centre_eV": -0.73, "lower_mark_eV": -1.7, "upper_mark_eV": 0.0}, "S 3p": {"electrons_per_atom": 4.8, "centre_eV": -1.56, "lower_mark_eV": -2.7, "upper_mark_eV": -0.6}}, "shares_within_0.3_eV_of_the_valence_band_top_percent": {"U 5f": 79, "S 3p": 20, "the rest": 1}, "shares_within_0.3_eV_of_the_conduction_band_bottom_percent": {"U 5f": 85, "S 3p": 10, "U 6d": 2, "the rest": 4}, "shares_of_the_highest_filled_state_percent": {"U 5f": 99, "S 3p": 1}, "shares_of_the_lowest_empty_state_percent": {"U 5f": 83, "S 3p": 7, "U 6d": 6, "the rest": 4}}, "ground_state": {"method": "r²SCAN+rVV10", "program": "our DFT code", "energy_above_hull_meV_per_atom": 53, "magnetic_order": "antiferromagnetic"}, "notes_on_the_results": {"notes": ["Part of U 6d lies far down, among the s bands, which pull its lower mark down to −11.6 eV, and can pull its centre too, which comes out at −3.91 eV, so neither is given as a value.", "The highest energy at which Cs 5p holds most of the states is −7.16 eV, and the next band begins 4.00 eV above that.", "The remaining notes are on the crystal's structure and ground state.", "The crystal lies 53 meV per atom above another structure of this formula, one built by analogy with a form of K₃US₄, in space group P2/c."]}, "run_times": {"this_property": ["Our DFT code, r²SCAN+rVV10 single point with density of states (16 atoms, 48 k-points, 7×7×7 k-mesh for the density of states, spin-polarised): 43 s on 16 vCPUs (AMD EPYC)."]}}